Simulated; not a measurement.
{"formula": "V3Se4", "space_group": "P6_3/m", "property": "orbital make-up of the electronic states", "method": {"name": "r²SCAN, with Löwdin's projections of the states", "program": "our DFT code", "known_error": "In our tests on 61 crystals, our DFT code and VASP agreed within 0.05 eV on a centre and 1 point on a share nine times in ten, but another choice of orbitals often changes a share by 10 to 60% of itself, and typically moves a centre by 0.1 eV, or by 0.3 for an early metal's d and 0.7 for a metal's p."}, "notes": ["Our DFT code projects the states on free atoms' orbitals, made orthogonal by Löwdin's method, and our own script averages over energy, so counts and shares are approximate.", "A shell's centre is the mean energy of the middle 80% of its filled states, over all its element's atoms, and its marks are the means around their 10% and 90% points. Its count includes its share of the bonds, so a formally empty shell has one too.", "Energies are from the Fermi level, and states are counted down to −17 eV. A shell may have gaps between its marks, so its centre is a mean and needn't be a level. Weight in a distant band can pull a mark far out, and the centre too.", "Densities of states are of both spins, and are converged to about 5%, except beside narrow peaks and in dips. Those at the Fermi level are averaged over about 0.1 eV, so beside a steep edge they take in its tail.", "The rest of the states lies in shells that aren't named, such as most elements' outer s, or in no orbital, as between the atoms. Most metals' empty p shells aren't projected on, so their neighbours' counts and shares take in part of that weight.", "These states are calculated without spin–orbit coupling, which would split Se 4p.", "The remaining notes are on the crystal's structure and ground state.", "Without a U, r²SCAN can turn an insulating sulfide or selenide with moments into a metal, as r²SCAN did GaV₄S₈ in our tests, though most such metals had no gap in HSE06 either.", "r²SCAN can give a metal moments that are too large, or that the real one lacks, and can choose the wrong order.", "r²SCAN's large moments on V made several metals' volumes over 5% too large in our tests."], "caution": "The crystal's structure or ground state is in some doubt; see the notes after the results.", "structure": {"cell": {"a": 9.745, "c": 3.648}, "sites": [["V", "6h", 0.4878, 0.1289, 0.25], ["Se", "2c", "1/3", "2/3", 0.25], ["Se", "6h", 0.3501, 0.3049, 0.25]], "relaxed_in": "r²SCAN", "starting_structure": "a guess, made by putting other elements into another crystal's structure, and relaxing or resizing it with learned potentials"}, "values": {"filled_shells": {"V 3d": {"electrons_per_atom": 3.8, "centre_eV": -1.85, "lower_mark_eV": -4.9, "upper_mark_eV": -0.3}, "Se 4p": {"electrons_per_atom": 4.6, "centre_eV": -3.5, "lower_mark_eV": -5.5, "upper_mark_eV": -1.6}}, "states_at_the_fermi_level_per_eV_per_atom": 0.23, "mean_states_per_eV_per_atom_in_ranges_from_the_fermi_level": {"−1.5 to 0 eV": 0.7, "−0.3 to 0 eV": 0.64, "0 to 0.3 eV": 0.24, "0 to 1.5 eV": 0.44}, "shares_at_the_fermi_level_percent": {"V 3d": 77, "Se 4p": 21, "the rest": 2}, "states_at_the_fermi_level_per_eV_per_atom_of_its_element": {"V 3d": 0.42, "Se 4p": 0.083}}, "ground_state": {"method": "r²SCAN", "program": "our DFT code", "energy_above_hull_meV_per_atom": 51, "magnetic_order": "antiferromagnetic"}, "notes_on_the_results": {"notes": ["Within 1.5 eV of the Fermi level the density of states, per eV and atom and averaged over about 0.1 eV, is highest (1.14) at −0.85 eV. It stays above half of that from −1.18 to −0.12 eV. Within 1.5 eV of the Fermi level it is lowest (0.061) at +0.35 eV.", "The remaining notes are on the crystal's structure and ground state.", "The crystal lies 51 meV per atom above another structure of this formula, a measured one (COD 1538612) in space group C2/m.", "A non-collinear magnetic order, of which none was calculated, is likely to be lower.", "In its magnetic order, a distortion strains the crystal by up to 1.0% and shifts atoms by up to 0.05 Å, which is averaged out in the structure that is given."]}, "run_times": {"this_property": ["Our DFT code, r²SCAN single point with density of states (28 atoms, 150 k-points, 640-point k-mesh for the density of states, spin-polarised): 8.9 min on 16 vCPUs (AMD EPYC)."]}}